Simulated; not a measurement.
{"formula": "LiLa4NiO8", "space_group": "Cmmm", "property": "surface energy and band edges", "of": {"face": "(1 1 0)", "termination": "half a plane of Li, with La at 0.67 Å beneath it as cut"}, "method": {"name": "r²SCAN+U (U = 2.4 eV on Ni) on a slab, with HSE06 for the band edges that are marked so", "program": "dft", "known_error": "Magnets with a gap are untested, and on ten faces of other crystals ionisation energies were on average 0.8 eV too low in r²SCAN and 0.4 eV off in HSE06, and up to 1.7 and 1.1 too low. No slab in those tests had a U."}, "notes": ["The slab was started in the crystal's magnetic order, and no other was tried at the face.", "The moments are sizes, for each element's outermost atoms, however deep those lie. Each is within a sphere whose radius is about 0.4 of its atom's shortest bond, so a change in that bond at the face changes the value by that alone.", "The cut leaves half of one plane on each side, and a face that ends in a whole plane can have very different values.", "The cut breaks 21.6 La–O (2.56 to 2.71 Å) and 8.1 Li–O (1.92 to 2.31 Å) bonds per nm², for the two new faces together.", "In the slab's middle, the orbitals that have a U started from the crystal's own filling. Near its faces they went on from a thinner slab's, which had started from that too. The free atoms were slightly shaken. The outer ions' other fillings weren't searched, and one may lie lower.", "The slab is bare and stoichiometric. A learned potential (PET-OMat) chose its cut and starting positions, from which r²SCAN+U relaxed it, with its middle held. A reconstruction may have been missed.", "The remaining notes are on the crystal's structure and ground state.", "In our tests on oxides, the gap in r²SCAN with a U missed measured ones by 0.5 eV on average, and was about as often too wide as too narrow.", "r²SCAN+U can choose the wrong magnetic order, or give one to a crystal that really has none."], "caution": "Some of these results are doubtful; see the notes after them.", "values": {"surface_energy_J_per_m2": 1.04, "ionisation_energy_eV": 3.77, "electron_affinity_eV": 1.63, "ionisation_energy_hse06_eV": 4.46, "electron_affinity_hse06_eV": 0.82, "gap_at_face_eV": 2.14, "tensile_surface_stress_averaged_over_directions_N_per_m": 0.6, "outer_atoms_move_out_from_slab_middle_A": {"Li": -0.33}, "moment_within_spheres_of_topmost_atoms_μB": {"Ni": 0.93}, "their_moment_within_spheres_in_the_crystal_μB": {"Ni": 0.89}}, "structure": {"cell": {"a": 5.312, "b": 12.866, "c": 5.315}, "sites": [["Li", "2a", 0, 0, 0], ["La", "4i", 0, 0.3628, 0], ["La", "4j", 0, 0.1364, 0.5], ["Ni", "2c", 0.5, 0, 0.5], ["O", "4i", 0, 0.1799, 0], ["O", "4j", 0, 0.3244, 0.5], ["O", "8o", 0.2543, 0, 0.2565]], "relaxed_in": "r²SCAN+U (U = 2.4 eV on Ni)", "starting_structure": "a calculated one from the Materials Project", "slab": {"atoms": 140, "thickness_A": 24.5, "surface_cell": {"a": 8.76, "b": 8.76, "gamma": 74.7}}}, "ground_state": {"method": "r²SCAN+U", "program": "dft", "energy_above_hull_meV_per_atom": 0, "magnetic_order": "antiferromagnetic"}, "notes_on_the_results": {"notes": ["In HSE06 the crystal and the slab may have their open shells in different states, so its band edges are less sure."]}, "run_times": {"this_property": ["The learned potential PET-OMat, first guess at the structure, which DFT may not use (28 atoms): 11 s on 4 vCPUs (AMD EPYC).", "The learned potential PET-OMat, screening and relaxations of candidate slabs, 4 runs: from 91 s (at most 96 atoms, 1 face) to 6.7 min (at most 200 atoms, 7 faces) on 16 vCPUs (AMD EPYC), summing to 13 min.", "r²SCAN+U relaxation in a fixed cell, 11 runs (spin-polarised): from 50 s (28 atoms, 36 k-points, 5 steps) to 5.8 min (140 atoms, 4 k-points, cell with vacuum, 7 steps) on 16 vCPUs (AMD EPYC), summing to 27 min.", "r²SCAN+U single point, 17 runs (spin-polarised): from 8 s (28 atoms, 36 k-points) to 18 min (140 atoms, 9 k-points, cell with vacuum) on 16 vCPUs (AMD EPYC), summing to 40 min.", "r²SCAN+U single point (140 atoms, 49 k-points, spin-polarised, cell with vacuum): 29 min on 32 vCPUs (AMD EPYC).", "r²SCAN+U single point with band energies, 4 runs (9 k-points, bands at 20 k-points, spin-polarised, cell with vacuum): from 3.9 min (84 atoms) to 13 min (140 atoms) on 16 vCPUs (AMD EPYC), summing to 26 min.", "r²SCAN+U single point with band energies (28 atoms, 18 k-points, bands at 1 k-point, spin-polarised): 22 s on 4 vCPUs (AMD EPYC).", "HSE06 single point with band energies (28 atoms, 18 k-points, bands at 4 k-points, spin-polarised): 55 s on 16 vCPUs (AMD EPYC).", "HSE06 single point, 3 runs (56 atoms, 4 k-points, spin-polarised, cell with vacuum): 75 min to 2.1 h each on 16 vCPUs (AMD EPYC), summing to 5.4 h.", "HSE06 single point (84 atoms, 4 k-points, spin-polarised, cell with vacuum): 4.4 h on 32 vCPUs (AMD EPYC).", "Together these used 272 vCPU-hours.", "These runs were for 5 cuts of its faces together."]}}